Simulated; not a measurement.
{"series": "Co(Cp)* → Co(cyclo[CCHCHCHCH])* + H* (Cp is cyclopentadienyl, C5H5) on CoSi₂(111)", "what_changes": "the layer that covers the face", "about": "These values are gathered from the members' own records, and the series may have further members that aren't given here. A pair of members is compared in the methods that have both. The methods disagree on it if two put it in opposite orders, each by more than any stated margin, and it's otherwise too close to tell if one is within that margin. Signs are counted likewise. A percentage is null where the mean size is within the margin. Agreement between methods doesn't show that they're right.", "quantities": [{"quantity": "the top above the reactants, in eV", "methods_and_checks": ["Plane-wave PAW DFT. rev-vdW-DF2 made the structures and vibrations, from starts that learned potentials proposed, and r²SCAN+rVV10, optB88-vdW and RPBE are single points on those structures. optB88-vdW is close kin to rev-vdW-DF2, so their agreement shows little. RPBE has no dispersion, so it binds large fragments too weakly, to the slab and to each other. A star marks what is adsorbed. Energies are electronic, with no zero-point energy unless they say so. PET-MAD ran with D3 dispersion. A covered cell keeps its whole layer, and no barrier to getting through that is counted. Against 15 barriers of small molecules on Ru, Rh, Ir and NiAl, derived from measurements (three are those of functionals that match molecular beams, one of them RPBE), the mean absolute error was 0.41 eV (46% of the mean size) in rev-vdW-DF2, 0.50 (55%) in r²SCAN+rVV10, 0.35 (39%) in optB88-vdW and 0.16 (18%) in RPBE. On average rev-vdW-DF2 put the 7 from the gas 0.56 eV (77%) too low, the 5 splittings on the surface 0.29 eV (31%) too low and the 3 recombinations 0.28 eV (22%) too high. In rev-vdW-DF2, 29 differences between them of over 0.2 eV (0.87 on average) were 58% off, and 86% had the right sign. So rev-vdW-DF2 missed our pass mark (0.2 eV and 25%, with differences under 50% off and 85% right in sign). RPBE met it. Trends between faces are barely tested. No measured case had a halogen, a precursor or a large ligand, or was on Mo or a silicide. That check is of clean faces. Among spectators only two values were checked, water's binding among O on Ru and CO's barrier to burning among O on Rh (with 0.44 of a layer, against the measured 0.5), and the mean absolute error was 0.18 eV (20% of the mean size) in rev-vdW-DF2, 0.33 (37%) in r²SCAN+rVV10, 0.18 (21%) in optB88-vdW and 0.27 (30%) in RPBE. These are too few for a pass."], "members": [{"member": "none", "rev-vdW-DF2": 1.92, "r²SCAN+rVV10": 1.92, "optB88-vdW": 2.02, "RPBE": 2.02}, {"member": "Co(Cp)*, 3 in the cell, or 2.0 a nm² (Cp is cyclopentadienyl, C5H5)", "note": "On the lowest proposed path DFT couldn't converge this step's saddle, so the barrier is only an estimate, which may be too high or too low.", "rev-vdW-DF2": 1.85, "r²SCAN+rVV10": 2.0, "optB88-vdW": 1.86, "RPBE": 2.22}], "agreement": {"margin": 0.05, "all methods but RPBE": {"on_each_member's_sign": {"agree": 2, "disagree": 0}, "on_each_pair's_order": {"agree": 0, "disagree": 1}}, "all methods": {"on_each_member's_sign": {"agree": 2, "disagree": 0}, "on_each_pair's_order": {"agree": 0, "disagree": 1}}, "r²SCAN+rVV10 against rev-vdW-DF2": {"on_each_member's_sign": {"agree": 2, "disagree": 0}, "on_each_pair's_order": {"agree": 0, "disagree": 1}, "mean_difference": 0.075, "mean_absolute_difference_as_percent_of_the_mean_size": 4.0, "mean_absolute_difference_in_changes_between_members_as_percent_of_their_mean_size": 214.3}, "optB88-vdW against rev-vdW-DF2": {"on_each_member's_sign": {"agree": 2, "disagree": 0}, "on_each_pair's_order": {"agree": 1, "disagree": 0}, "mean_difference": 0.055, "mean_absolute_difference_as_percent_of_the_mean_size": 2.9, "mean_absolute_difference_in_changes_between_members_as_percent_of_their_mean_size": 128.6}, "RPBE against rev-vdW-DF2": {"on_each_member's_sign": {"agree": 2, "disagree": 0}, "on_each_pair's_order": {"agree": 0, "disagree": 1}, "mean_difference": 0.235, "mean_absolute_difference_as_percent_of_the_mean_size": 12.5, "mean_absolute_difference_in_changes_between_members_as_percent_of_their_mean_size": 385.7}}}]}